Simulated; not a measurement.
{"formula": "ScIrGa", "space_group": "P-62m", "property": "relaxed structure and formation energy", "method": {"name": "r²SCAN", "program": "our DFT code", "known_error": "On alloys and other crystals with few anions or none in our tests, it missed measured formation enthalpies by 0.05 eV per atom and volumes by 1.5% on average. Its competing phases and elements may have used any of our builds. Put on one zero, their energies agreed within 0.13 meV per atom in nine of ten, but about one magnetic run in fifty ended in another state."}, "notes": ["The values with spin–orbit coupling rest on a further run, with no atom moved. All the others leave it out. In our tests on six compounds, our DFT code and VASP differed by 0.01 eV per atom on average in the coupling's effect on the formation energy.", "The hull is built from a list of measured and predicted phases of these elements, in the same method. Most of those were relaxed by a learned potential and then loosely by DFT, which in a few left the potential's cell as it was.", "In our tests the cohesive energies of 22 transition metals missed by 0.4 eV per atom on average, and a compound carries its elements' errors in proportion.", "The states at the Fermi level are averaged over about 0.1 eV.", "A label such as Ir1 counts that element's sites, in the structure's order.", "The formation energy is relative to hcp Sc (ferromagnetic in r²SCAN, unlike the real metal; the moments lower that metal by about 40 meV per Sc atom), fcc Ir and α-Ga."], "values": {"formation_energy_eV_per_atom": -0.916, "energy_above_hull_meV_per_atom": 29, "cohesive_energy_eV_per_atom": 5.58, "band_gap_eV": 0.0, "states_at_fermi_level_per_eV_per_atom": 0.59, "unenhanced_sommerfeld_coefficient_mJ_per_K2_per_mol_of_atoms": 1.39, "density_g_per_cm3": 10.01, "volume_Å3_per_atom": 16.96, "magnetic_order": "none", "formation_energy_with_spin_orbit_eV_per_atom": -0.904, "band_gap_with_spin_orbit_eV": 0.0, "states_at_fermi_level_with_spin_orbit_per_eV_per_atom": 0.6, "dimensions_of_bonding": 3, "is_polar": false, "nearest_neighbours_Å": {"Ir–Ga": 2.57, "Sc–Ir": 2.79}, "neighbours": {"Sc": "5 Ir (4 at 2.79 and 1 at 2.81 Å), 6 Ga (2 at 2.97 and 4 at 3.06 Å) and 6 Sc (2 at 3.62 and 4 at 3.68 Å)", "Ir1": "6 Ga at 2.57 Å and 3 Sc at 2.81 Å", "Ir2": "3 Ga at 2.62 Å and 6 Sc at 2.79 Å", "Ga": "4 Ir (2 at 2.57 and 2 at 2.62 Å), 6 Sc (2 at 2.97 and 4 at 3.06 Å) and 2 Ga at 3.15 Å"}, "shortest_distances_of_other_pairs_Å": {"Ir–Ir": 3.62}, "lowest_mixture_of_other_formulas": [{"formula": "Sc6Ir5Ga7", "space_group": "P6_3/mcm", "share_of_atoms": 0.75, "formation_energy_eV_per_atom": -0.943, "structure_is_from": "OQMD"}, {"formula": "ScIr2Ga", "space_group": "Fm-3m", "share_of_atoms": 0.167, "formation_energy_eV_per_atom": -0.872, "structure_is_from": "the Materials Project"}, {"formula": "ScIr", "space_group": "Pm-3m", "share_of_atoms": 0.083, "formation_energy_eV_per_atom": -1.122, "structure_is_from": "the Materials Project"}], "energy_above_that_mixture_meV_per_atom": 29}, "structure": {"cell": {"a": 6.98, "c": 3.619}, "sites": [["Sc", "3f", 0.4026, 0, 0], ["Ir", "1a", 0, 0, 0], ["Ir", "2d", "1/3", "2/3", 0.5], ["Ga", "3g", 0.7392, 0, 0.5]], "relaxed_in": "r²SCAN", "before_relaxation": {"source": "a calculated one from the Alexandria database", "space_group": "P-62m", "cell": {"a": 7.086, "c": 3.578}, "sites": [["Sc", "3f", 0.4, 0, 0], ["Ir", "1a", 0, 0, 0], ["Ir", "2d", "1/3", "2/3", 0.5], ["Ga", "3g", 0.7367, 0, 0.5]]}}, "notes_on_the_results": {"notes": ["DFT reaches this structure both by itself and after a learned potential has taken the relaxation's first steps. No distortion of lower symmetry was looked for, except any that an order of spins or orbitals brings, so the crystal may be unstable against one.", "Another structure of this formula, one built by analogy with a form of YIrGa, in space group Pnma, lies 20 meV per atom below the crystal. That structure has a formation energy of −0.936 eV per atom and 17.0 Å³ per atom, and is listed with 12 atoms in its primitive cell. On its own mesh of k-points, that structure's gap is zero in r²SCAN.", "No lower state came from starting with parallel or opposed spins."]}, "run_times": {"relaxation_and_ground_state": ["The learned potential PET-MAD, first guess at the structure, which DFT may not use (9 atoms): 15 s on 4 vCPUs (AMD EPYC).", "Our DFT code, r²SCAN single point, 10 runs: from 9 s (9 atoms, 250 k-points, light settings) to 29 s (9 atoms, 250 k-points, spin-polarised, light settings) on 4 vCPUs (AMD EPYC), summing to 2.8 min.", "Our DFT code, r²SCAN single point, 3 runs (18 atoms, 180 k-points, spin-polarised, light settings): 21 to 55 s each on 16 vCPUs, summing to 1.7 min.", "Our DFT code, r²SCAN relaxation, 3 runs (9 atoms): from 11 s (128 k-points, 5 steps) to 27 s (360 k-points, 8 steps) on 4 vCPUs (AMD EPYC), summing to 55 s.", "Our DFT code, r²SCAN single point with band energies (9 atoms, 396 k-points, bands at 148 k-points): 13 s on 16 vCPUs (AMD EPYC).", "Our DFT code, r²SCAN single point with density of states (9 atoms, 200 k-points, 1,600-point k-mesh for the density of states): 19 s on 4 vCPUs (AMD EPYC).", "Our DFT code, r²SCAN+SOC single point with density of states (9 atoms, 200 k-points, 1,600-point k-mesh for the density of states): 26 s on 16 vCPUs (AMD EPYC).", "Together these used 55 vCPU-minutes."]}}